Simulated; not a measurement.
{"formula": "Sc3NiPt2", "space_group": "P4/mmm", "property": "plasma frequency and Fermi velocity", "method": {"name": "r²SCAN", "program": "The DFT code and BoltzTraP2 26.3.1", "known_error": "In our tests on 28 metals, its plasma frequencies missed the measured ones by 13% in the median and were mostly too high, most of all in the magnets Fe and FeSn, at 1.7 and 2.6 times the measured."}, "notes": ["BoltzTraP2 interpolated the bands from 1200 irreducible k-points. The sums over the Fermi surface are at 300 K, without spin–orbit coupling. The plasma frequency is Drude's, unscreened. All electrons are taken to have one mean free path λ, which isn't calculated. Correlations that make electrons heavier are left out."], "caution": "The crystal's structure or ground state is in some doubt; see the notes after the results.", "values": {"plasma_frequency_eV": 6.6, "rms_fermi_velocity_1e5_m_per_s": 6.95, "resistivity_times_mean_free_path_1e-16_ohm_m2": 8.13, "lowest_plasma_frequency_eV": 6.49, "highest_plasma_frequency_eV": 6.65, "resistivity_times_mean_free_path_along_best_axis_1e-16_ohm_m2": 8.01, "resistivity_times_mean_free_path_along_worst_axis_1e-16_ohm_m2": 8.36}, "structure": {"cell": {"a": 3.254, "c": 9.65}, "sites": [["Sc", "1a", 0, 0, 0], ["Sc", "2g", 0, 0, 0.3414], ["Ni", "1d", 0.5, 0.5, 0.5], ["Pt", "2h", 0.5, 0.5, 0.1703]], "relaxed_in": "r²SCAN", "starting_structure": "a calculated one from the Alexandria database"}, "ground_state": {"method": "r²SCAN", "program": "dft", "energy_above_hull_meV_per_atom": 16, "magnetic_order": "none"}, "notes_on_the_results": {"notes": ["The plasma frequency is 6.65 eV in the ab plane and 6.49 along c, with a root mean square of 6.60. On their own k-mesh, these sums have 0.59 states per eV and atom at the Fermi level.", "The resistivity times λ is 8.01 × 10⁻¹⁶ Ω m² in the ab plane and 8.36 along c, with a harmonic mean of 8.13.", "The remaining notes are on the crystal's structure and ground state.", "Another structure of this formula, one from Alexandria in space group P-3m1, lies 12 meV per atom below the crystal."]}, "run_times": {"this_property": ["r²SCAN single point with band energies, 5 runs (6 atoms, 432 k-points): from 11 s (bands at 84 k-points) to 28 s (bands at 320 k-points) on 4 vCPUs (Intel Xeon), summing to 96 s.", "r²SCAN single point with band energies, 2 runs (6 atoms, 432 k-points): 6 s (bands at 480 k-points) and 13 s (bands at 1,200 k-points) on 16 vCPUs (AMD EPYC).", "BoltzTraP2, band interpolation and Boltzmann transport, 4 runs (6 atoms, 6 bands): from 10 s (192 irreducible k-points) to 20 s (1,200 irreducible k-points) on 4 vCPUs (AMD EPYC), summing to 57 s.", "Together these used 15 vCPU-minutes."]}}